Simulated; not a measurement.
{"formula": "SrSeO3", "space_group": "P1", "property": "relaxed structure and formation energy", "method": {"name": "r²SCAN", "program": "dft", "known_error": "On oxides and halides in our tests, it missed measured formation enthalpies by 0.07 eV per atom and volumes by 1% on average. Its competing phases and elements may have used any of our builds. Put on one zero, their energies agreed within 0.13 meV per atom in nine of ten, but about one magnetic run in fifty ended in another state."}, "notes": ["The hull is built from a list of measured and predicted phases of these elements, in the same method. Most of those were relaxed by a learned potential and then loosely by DFT, which in a few left the potential's cell as it was.", "A label such as Sr1 counts that element's sites, in the structure's order.", "The formation energy is relative to fcc Sr (ferromagnetic in r²SCAN, unlike the real metal; the moments lower that metal by about 8 meV per Sr atom), trigonal Se and O₂ molecules.", "The gap in r²SCAN is typically 20 to 30% too narrow, by our tests."], "values": {"formation_energy_eV_per_atom": -2.018, "energy_above_hull_meV_per_atom": 35, "cohesive_energy_eV_per_atom": 4.59, "band_gap_eV": 4.8, "gap_is_direct": false, "least_direct_gap_eV": 4.82, "density_g_per_cm3": 3.53, "volume_Å3_per_atom": 20.17, "magnetic_order": "none", "dimensions_of_bonding": 3, "is_polar": true, "nearest_neighbours_Å": {"Se–O": 1.67, "Sr–O": 2.42}, "neighbours": {"Sr1 and Sr6": "8 O at 2.45 to 2.77 Å [more O from 3.14 Å]", "Sr2": "8 O at 2.42 to 3.13 Å", "Sr3 and Sr4": "7 O at 2.44 to 2.68 Å", "Sr5": "6 O at 2.43 to 2.82 Å [1 more O at 3.28 Å]", "Se1, Se2, Se3, Se4, Se5 and Se6": "3 O at 1.67 to 1.73 Å [SeO₃ trigonal pyramid]", "O1": "1 Se at 1.68 Å and 2 Sr at 2.51 and 2.82 Å", "O2, O5, O6, O9, O11, O12 and O17": "1 Se at 1.69 to 1.71 Å and 2 Sr at 2.44 to 2.69 Å", "O3, O4, O7, O8, O13, O14, O15 and O16": "1 Se at 1.70 to 1.73 Å and 3 Sr at 2.49 to 2.77 Å", "O10": "1 Se at 1.70 Å and 3 Sr (1 at 2.43, 1 at 2.84 and 1 at 3.13 Å)", "O18": "1 Se at 1.67 Å and 1 Sr at 2.42 Å"}, "shortest_distances_of_other_pairs_Å": {"Sr–Se": 3.32, "Sr–Sr": 3.9}, "lowest_mixture_of_other_formulas": [{"formula": "Sr2(Se2O5)(SeO3)", "space_group": "P-1", "share_of_atoms": 0.709, "formation_energy_eV_per_atom": -1.76, "structure_is_by_analogy": true}, {"formula": "Sr3SeO6", "space_group": "Cc", "share_of_atoms": 0.273, "formation_energy_eV_per_atom": -2.318, "structure_is_by_analogy": true}, {"formula": "SrSe", "space_group": "Fm-3m", "share_of_atoms": 0.018, "formation_energy_eV_per_atom": -2.376, "structure_is_from": "the Materials Project"}], "energy_above_that_mixture_meV_per_atom": -94}, "measured": ["Measured on SrSeO3 (phase not stated): formation enthalpy -250.4 kcal/mol (298 K).", "Measured on SrSeO3 (P21/m): volume 15.29 Å³/atom (295 K, diffraction)."], "structure": {"cell": {"a": 5.666, "b": 9.453, "c": 12.168, "alpha": 111.78, "beta": 90.5, "gamma": 89.98}, "sites": [["Sr", "1a", 0, 0, 0], ["Sr", "1a", 0.0171, 0.6605, 0.1503], ["Sr", "1a", 0.0355, 0.9779, 0.4983], ["Sr", "1a", 0.4668, 0.9896, 0.7603], ["Sr", "1a", 0.4926, 0.3104, 0.0854], ["Sr", "1a", 0.5264, 0.0254, 0.2701], ["Se", "1a", 0.0111, 0.7523, 0.6544], ["Se", "1a", 0.0334, 0.3017, 0.268], ["Se", "1a", 0.4642, 0.2394, 0.5548], ["Se", "1a", 0.5195, 0.7834, 0.9842], ["Se", "1a", 0.5309, 0.7005, 0.3278], ["Se", "1a", 0.9825, 0.2705, 0.8669], ["O", "1a", 0.0755, 0.4345, 0.2086], ["O", "1a", 0.1028, 0.8334, 0.7978], ["O", "1a", 0.2128, 0.1918, 0.9179], ["O", "1a", 0.2413, 0.172, 0.1886], ["O", "1a", 0.2414, 0.7939, 0.5839], ["O", "1a", 0.2667, 0.1742, 0.4404], ["O", "1a", 0.2817, 0.8294, 0.0745], ["O", "1a", 0.3022, 0.8166, 0.3244], ["O", "1a", 0.3763, 0.1362, 0.6359], ["O", "1a", 0.5442, 0.5837, 0.1825], ["O", "1a", 0.5401, 0.9404, 0.948], ["O", "1a", 0.7098, 0.1492, 0.4838], ["O", "1a", 0.7496, 0.8289, 0.0835], ["O", "1a", 0.7565, 0.1852, 0.9123], ["O", "1a", 0.7666, 0.8153, 0.3323], ["O", "1a", 0.785, 0.2046, 0.1957], ["O", "1a", 0.8158, 0.8837, 0.6425], ["O", "1a", 0.9756, 0.4505, 0.9619]], "relaxed_in": "r²SCAN", "before_relaxation": {"source": "a calculated one from the Alexandria database", "space_group": "P1", "cell": {"a": 5.758, "b": 9.538, "c": 12.35, "alpha": 111.7, "beta": 90.19, "gamma": 90.15}, "sites": [["Sr", "1a", 0, 0, 0], ["Sr", "1a", 0.0173, 0.6636, 0.1527], ["Sr", "1a", 0.0384, 0.9806, 0.4989], ["Sr", "1a", 0.4725, 0.9939, 0.7626], ["Sr", "1a", 0.4912, 0.3132, 0.0883], ["Sr", "1a", 0.5276, 0.029, 0.271], ["Se", "1a", 0.0165, 0.7577, 0.6565], ["Se", "1a", 0.0356, 0.3027, 0.269], ["Se", "1a", 0.4672, 0.242, 0.5562], ["Se", "1a", 0.527, 0.7803, 0.9852], ["Se", "1a", 0.5343, 0.704, 0.3299], ["Se", "1a", 0.9909, 0.2753, 0.871], ["O", "1a", 0.0875, 0.44, 0.2142], ["O", "1a", 0.11, 0.8367, 0.7991], ["O", "1a", 0.2168, 0.1915, 0.9213], ["O", "1a", 0.2413, 0.1708, 0.1881], ["O", "1a", 0.2465, 0.8, 0.5851], ["O", "1a", 0.271, 0.1776, 0.4417], ["O", "1a", 0.2849, 0.8318, 0.073], ["O", "1a", 0.3052, 0.8186, 0.3228], ["O", "1a", 0.3741, 0.1401, 0.6383], ["O", "1a", 0.5577, 0.5835, 0.186], ["O", "1a", 0.5577, 0.9306, 0.9405], ["O", "1a", 0.7142, 0.1528, 0.4857], ["O", "1a", 0.752, 0.8321, 0.0874], ["O", "1a", 0.7582, 0.1938, 0.9167], ["O", "1a", 0.7699, 0.8205, 0.3351], ["O", "1a", 0.7849, 0.2088, 0.1962], ["O", "1a", 0.8199, 0.8891, 0.6446], ["O", "1a", 0.9948, 0.4571, 0.9645]]}}, "notes_on_the_results": {"notes": ["DFT reaches this structure both by itself and after a learned potential has taken the relaxation's first steps. No distortion of lower symmetry was looked for, except any that an order of spins or orbitals brings, so the crystal may be unstable against one.", "Through its 6 to 8 O, each Sr shares edges with 4 to 7 Sr and 1 to 3 Se, and corners with 0 to 3 Sr and 2 to 5 Se. Through its 3 O, each Se shares edges with 1 to 3 Sr, and corners with 2 to 5 Sr.", "The crystal lies 35 meV per atom above another structure of this formula, a measured one (COD 2213989) in space group P2_1/m. That structure has a formation energy of −2.052 eV per atom and 15.3 Å³ per atom, and is listed with 10 atoms in its primitive cell. On its own mesh of k-points, that structure's gap is 4.3 eV in r²SCAN.", "No moments survive from a start with parallel spins.", "The band gap is indirect, from the zone-boundary point k = (0, 0, 0.5) to the zone-boundary point k = (0.5, 0.5, −0.5). The least direct gap lies at the zone-boundary point k = (0.5, 0.5, −0.5). Here k is in the reciprocal axes of the conventional cell."]}, "run_times": {"relaxation_and_ground_state": ["The learned potential PET-MAD, first guess at the structure, which DFT may not use (30 atoms): 20 s on 4 vCPUs (AMD EPYC).", "r²SCAN single point, 3 runs (30 atoms): from 21 s (16 k-points, spin-polarised) to 33 s (72 k-points) on 16 vCPUs (AMD EPYC), summing to 75 s.", "r²SCAN relaxation, 2 runs (30 atoms): 17 s (12 k-points, 6 steps) and 23 s (16 k-points, 5 steps) on 16 vCPUs (AMD EPYC).", "r²SCAN single point with band energies, 2 runs (30 atoms, 16 k-points): 23 s (bands at 30 k-points) and 56 s (bands at 82 k-points) on 16 vCPUs (AMD EPYC).", "Together these used 53 vCPU-minutes."]}}